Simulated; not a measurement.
{"formula": "RhVO4", "space_group": "I4_1md", "property": "electric field gradients and quadrupole couplings", "method": {"name": "r²SCAN", "program": "dft", "known_error": "In our tests on 74 crystals, 83 quadrupole couplings of various elements lay typically 10% from the measured ones, and within 25% four times in five, though small ones can be far off."}, "notes": ["The gradients are for atoms at rest. Vzz is the tensor's principal value of largest size. A coupling is the size of eQVzz/h, for the isotope's tabulated quadrupole moment Q (Stone, IAEA, INDC(NDS)-0833, 2021). A site's number counts its element's sites in the structure's order."], "caution": "Some of these results are doubtful; see the notes after them.", "structure": {"cell": {"a": 6.483, "c": 5.781}, "sites": [["Rh", "4a", 0, 0, 0], ["V", "4a", 0, 0, 0.5186], ["O", "8b", 0, 0.3096, 0.5218], ["O", "8b", 0, 0.299, 0.9826]], "relaxed_in": "r²SCAN", "starting_structure": "a calculated one from the Alexandria database"}, "values": {"sites": {"Rh": {"Vzz_1e21_V_per_m2": -4.82, "asymmetry": 0.64}, "V": {"Vzz_1e21_V_per_m2": 5.8, "asymmetry": 0.26, "Vzz_axis": "at right angles to c (towards a neighbouring O)", "isotope": "51V", "quadrupole_coupling_size_MHz": 7.29, "highest_NQR_line_MHz": 1.55}, "O1": {"Vzz_1e21_V_per_m2": 6.35, "asymmetry": 0.87, "isotope": "17O", "quadrupole_coupling_size_MHz": 3.93, "highest_NQR_line_MHz": 1.06}, "O2": {"Vzz_1e21_V_per_m2": -6.9, "asymmetry": 0.97, "isotope": "17O", "quadrupole_coupling_size_MHz": 4.27, "highest_NQR_line_MHz": 1.14}}}, "ground_state": {"method": "r²SCAN", "program": "dft", "energy_above_hull_meV_per_atom": 24, "magnetic_order": "none"}, "notes_on_the_results": {"notes": ["By Löwdin's projections, V's d orbitals hold 3.18 electrons, and dxy + dx²−y² − (dxz + dyz)/2 − dz² is −0.12, with z along the axis of Vzz. These counts move charge from anions to cations, so they compare only between sites with like neighbours, and to about 0.03 electron. A positive imbalance makes Vzz more positive, but uneven p orbitals, which aren't counted, often outweigh it.", "Where the asymmetry is near 1, Vzz's sign and axis say little.", "The remaining notes are on the crystal's structure and ground state.", "The crystal lies 24 meV per atom above another structure of this formula, one from our own calculations in space group Cmcm.", "In r²SCAN, a gap as narrow as this crystal's is often half the real one, or less."]}, "run_times": {"this_property": ["r²SCAN single point with electric field gradients (12 atoms, 7×7×7 k-mesh): 11 s on 4 vCPUs (AMD EPYC).", "r²SCAN single point (12 atoms, 7×7×7 k-mesh): 12 s on 4 vCPUs (AMD EPYC).", "Together these used 92 vCPU-seconds."]}}